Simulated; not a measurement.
{"formula": "MgZn2BeO4", "space_group": "I-42m", "property": "Seebeck coefficient against doping and temperature", "of": {"carriers": "holes"}, "method": {"name": "Boltzmann equation at a constant relaxation time, on r²SCAN's bands with spin–orbit coupling", "program": "The DFT code and BoltzTraP2 26.3.1", "known_error": "In our only tests with gaps over 1 eV in r²SCAN, on three oxides and TiCoSb, whose gaps reach 2.2 eV, it fell short of all 14 measured coefficients, typically by a third."}, "notes": ["BoltzTraP2 interpolated the bands from 130 k-points that symmetry leaves distinct, and misses further points near the edges by about 1 meV.", "Each mass is that of one parabolic band with as many holes and the same conductivity or Seebeck coefficient.", "The values without an axis are for grains of all orientations side by side.", "While one sign of carrier conducts, the coefficient depends on how the relaxation time changes with energy, and not on its length. The second set of values has scattering in proportion to the density of states, which in doped crystals missed measurements by more, nearly always falling short, and sometimes had the wrong sign.", "Doping only moves the Fermi level in the static crystal's bands, which is crude at 10²¹ per cm³. Phonon drag and polarons are left out, and whether the crystal can be so doped or so heated isn't calculated.", "The remaining notes are on the crystal's structure and ground state.", "The gap in r²SCAN is typically 20 to 30% too narrow, by our tests."], "caution": "Some of these results are doubtful; see the notes after them.", "values": {"net_doping_per_cm3": [1e+18, 1e+19, 1e+20, 1e+21], "seebeck_coefficient_microvolt_per_K": {"300 K": [655, 457, 264, 108], "600 K": [768, 570, 374, 196], "900 K": [835, 637, 440, 250]}, "seebeck_coefficient_with_scattering_by_density_of_states_microvolt_per_K": {"300 K": [584, 387, 201, 55], "600 K": [685, 487, 291, 114], "900 K": [748, 550, 353, 166]}, "seebeck_coefficient_by_axis_microvolt_per_K": {"a": {"300 K": [661, 463, 270, 112], "600 K": [776, 578, 382, 203], "900 K": [842, 644, 447, 257]}, "c": {"300 K": [643, 445, 252, 97], "600 K": [749, 550, 354, 176], "900 K": [815, 616, 419, 231]}}, "conductivity_over_relaxation_time_1e18_per_ohm_m_s": {"300 K": [0.013, 0.13, 1.3, 12], "600 K": [0.011, 0.11, 1.1, 11], "900 K": [0.0096, 0.096, 0.96, 9.2]}, "conductivity_over_relaxation_time_by_axis_1e18_per_ohm_m_s": {"a": {"300 K": [0.013, 0.13, 1.3, 12], "600 K": [0.012, 0.12, 1.2, 12], "900 K": [0.011, 0.11, 1.1, 10]}, "c": {"300 K": [0.013, 0.13, 1.2, 10], "600 K": [0.0098, 0.098, 0.97, 8.6], "900 K": [0.0076, 0.076, 0.75, 6.9]}}, "fermi_level_below_the_valence_band_top_eV": {"300 K": [-0.13, -0.07, 0.0, 0.1], "600 K": [-0.32, -0.2, -0.08, 0.06], "900 K": [-0.55, -0.37, -0.19, 0.01]}, "conductivity_mass_in_electron_masses": {"300 K": [2.2, 2.2, 2.2, 2.4], "600 K": [2.5, 2.5, 2.5, 2.7], "900 K": [2.9, 2.9, 2.9, 3.1]}, "seebeck_mass_in_electron_masses": {"300 K": [3.5, 3.5, 3.5, 3.9], "600 K": [4.2, 4.2, 4.3, 4.6], "900 K": [4.7, 4.7, 4.7, 4.9]}, "highest_power_factor_over_relaxation_time_1e10_W_per_m_K2_s": {"300 K": 14, "600 K": 41, "900 K": 57}, "doping_at_that_power_factor_per_cm3": {"300 K": 1e+21, "600 K": 1e+21, "900 K": 1e+21}, "seebeck_coefficient_at_that_power_factor_microvolt_per_K": {"300 K": 108, "600 K": 196, "900 K": 250}, "gap_of_these_bands_eV": 2.77}, "structure": {"cell": {"a": 4.387, "c": 8.591}, "sites": [["Mg", "2a", 0, 0, 0], ["Zn", "4d", 0, 0.5, 0.25], ["Be", "2b", 0, 0, 0.5], ["O", "8i", 0.2212, 0.2212, 0.3888]], "relaxed_in": "r²SCAN", "starting_structure": "a calculated one from the Alexandria database"}, "ground_state": {"method": "r²SCAN", "program": "dft", "energy_above_hull_meV_per_atom": 76, "magnetic_order": "none"}, "notes_on_the_results": {"notes": ["The bands have a gap of 2.77 eV, against a gap of 2.77 eV without spin–orbit coupling.", "Within 0.3 eV of their top, the valence bands have maxima at Γ (one valley, shared by 2 bands) and at the zone-boundary point k = (0.5, 0.5, 0) (one valley, 0.26 eV lower). Here k is in the reciprocal axes of the conventional cell. Valleys with a barrier of under 15 meV between them count as one.", "The highest power factor is sought among the dopings of 10¹⁷ to 10²¹ per cm³ that give the coefficient the carriers' own sign, and leave the Fermi level within 0.5 eV of the gap. At 300, 600 and 900 K it is still rising at one of those limits."]}, "run_times": {"this_property": ["r²SCAN+SOC single point with band energies, 2 runs (8 atoms, 128 k-points): 8 s (bands at 50 k-points) and 10 s (bands at 81 k-points) on 16 vCPUs (AMD EPYC).", "r²SCAN+SOC single point with band energies (8 atoms, 128 k-points, bands at 19 k-points): 7 s on 4 vCPUs (AMD EPYC).", "BoltzTraP2, band interpolation and Boltzmann transport (8 atoms, 12 bands, 130 irreducible k-points): 8 s on 4 vCPUs (AMD EPYC).", "BoltzTraP2, band interpolation and search for valleys (8 atoms, 12 bands, 130 irreducible k-points): 5 s on 4 vCPUs (AMD EPYC).", "Together these used 6.1 vCPU-minutes."]}}